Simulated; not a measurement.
{"formula": "BaSrSiO4", "space_group": "P2_12_12_1", "property": "second-order optical susceptibility", "method": {"name": "r²SCAN perturbation theory to third order, for the electrons at low frequency with the ions held", "program": "The DFT code, with our own scripts for the figures over directions", "known_error": "In our tests on 17 crystals with gaps over 1.5 eV in r²SCAN, a main entry was typically 15% from the one measured with infrared light and at worst 3 times it, in NaNO₂, and small entries were far rougher."}, "notes": ["The response has local fields but no excitons, and keeps r²SCAN's own gap, which is about 5.7 eV on its k-mesh, though a mesh can miss the band edges.", "d is half of χ⁽²⁾, in Voigt's notation with x, y and z along a, b and c. Symmetry, and Kleinman's at low frequency, gives the entries that aren't listed, and all change sign in the inverted crystal.", "A powder's d is Kurtz and Perry's root mean square over orientations, which ignores phase matching. The largest d is a size, without its sign.", "Miller's ratio is the powder's d over the cube of the mean linear susceptibility.", "The remaining notes are on the crystal's structure and ground state.", "The gap in r²SCAN is typically 20 to 30% too narrow, by our tests."], "values": {"powder_d_pm_per_V": 0.22, "largest_d_with_pump_and_harmonic_polarised_alike_pm_per_V": 0.3, "light_polarised_for_that_d": "at θ = 55° from z and φ = 45° from x", "d_pm_per_V": {"d14": -0.26}, "refractive_indices_for_light_polarised": {"along a": 1.788, "along b": 1.818, "along c": 1.793}, "miller_ratio_pm_per_V": 0.02}, "structure": {"cell": {"a": 5.754, "b": 7.335, "c": 9.818}, "sites": [["Ba", "4a", 0.0119, 0.0877, 0.4147], ["Sr", "4a", 0.0152, 0.2508, 0.8031], ["Si", "4a", 0.0152, 0.5261, 0.419], ["O", "4a", 0.0072, 0.4335, 0.5717], ["O", "4a", 0.0622, 0.7434, 0.4304], ["O", "4a", 0.228, 0.9759, 0.1593], ["O", "4a", 0.2345, 0.4371, 0.3357]], "relaxed_in": "r²SCAN", "starting_structure": "a guess, made by putting other elements into another crystal's structure, and relaxing or resizing it with learned potentials"}, "ground_state": {"method": "r²SCAN", "program": "dft", "energy_above_hull_meV_per_atom": 0, "magnetic_order": "none"}, "run_times": {"this_property": ["r²SCAN DFPT Raman tensors and χ⁽²⁾ with their ground state (28 atoms, 18 k-points, 36-point k-mesh for the density and further k-points of its own for the field's response): 78 s on 16 vCPUs (AMD EPYC)."]}}